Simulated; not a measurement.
{"property": "core-level binding energies and their shifts (XPS)", "surface": "hydroxylated α-Al₂O₃(0001), with 15.3 bridging OH per nm²", "species": "What this step leaves on the surface.", "step": "Later ligand exchange, on hydroxylated α-Al₂O₃(0001), with 15.3 bridging OH per nm²: first AlMe₂(OiPr) monomer binds at O–H and loses Me as CH₄; and in this step the grafted group loses Me as CH₄ to another O–H", "equation": "O–H* + O–AlMe(OiPr)* → (O)₂Al(OiPr)* + CH₄", "notation": "A star marks what is bound to the surface. The atoms before a grafted atom count the surface's hydrogens that its ligands have taken, and it may be bonded to more. Me is methyl and OiPr is isopropoxo.", "molecules": ["AlMe₂(OiPr), isopropoxodimethylaluminium (DMAI)", "CH₄, methane"], "structure_from": "r²SCAN+rVV10 in our DFT code relaxed it, after a search with a learned potential. In that functional the step's energy is -1.33 eV, where a negative one is downhill. That doesn't show that the step occurs, and the product may have lower forms.", "series": ["Core levels after a step on several surfaces: first AlMe₂(OiPr) monomer binds at X–H and loses Me as CH₄; and in this step the grafted group loses Me as CH₄ to another X–H, changing the surface", "Core levels after a step on hydroxylated α-Al₂O₃(0001), with 15.3 bridging OH per nm²: first a precursor of Al binds at O–H and loses Me as CH₄; and in this step the grafted group loses Me as CH₄ to another O–H, changing the rest of the precursor", "Core levels after a step on hydroxylated α-Al₂O₃(0001), with 15.3 bridging OH per nm²: AlMe₂(OiPr) monomer loses one Me after another, the first as it arrives from the gas, changing the number of ligands already lost"], "slab": "The slab was cut from the bulk crystal, with 4 Al–O₃–Al layers, of which the lowest is held. Each outer Al was replaced by three H. Its back is bare and relaxed. Here its cell has 50 Al, 85 O, 26 H and 3 C in all, on 1.37 nm², which makes 0.73 of the added species per nm².", "definition": "A binding energy is the energy that takes one electron out of that atom's core shell, with the other electrons relaxed and the nuclei held, as in the main line of an X-ray photoelectron spectrum (XPS). It counts from the clean face's vacuum level, with the substrate's own lines held where they are on the clean face, as spectra are aligned in practice. A measured spectrum counts from the sample's Fermi level, and so lies several eV lower, so it's the distances between the lines here, the substrate's included, that compare with one. A shift is this line less the other, so that a positive one is a higher binding energy. Its initial-state part is the change in the depth of the shell's Kohn–Sham level without a hole, and its final-state part is the rest, which is negative where the hole is better screened. Satellites, multiplets and vibrations are left out.", "method": "Plane-wave PAW DFT in VASP 6.6.1, in r²SCAN, HSE06 and PBEsol, all on that one structure, with a cutoff of 450 eV, real-space projectors, Gaussian smearing of 0.05 eV, the Γ point, and the Coulomb kernel cut off across the vacuum. The PAW files are Al_GW, O, H and C. Each energy is the difference of two self-consistent total energies, with and without the hole (ΔSCF). The hole is spherical and has no spin, and the rest of the core is frozen. The runs have no spin. The electron leaves the slab. Our own classical correction turns the thin slab, with a hole in every cell, into a thick solid with one hole. It treats the hole as a charge in a layered dielectric (after Komsa and Pasquarello, Phys. Rev. Lett. 110, 095505, 2013), whose permittivity is the slab's own answer to a field in r²SCAN. With a hole the bands' fillings are held, with few or no empty bands, so VASP's warnings of too few bands and of their order are expected. The energy is minimised until a step gains under 3 meV, or for at most 16 steps (twice, if those still gain over 30), in PBEsol from the ground state's orbitals, and then in each other functional from the last one's. That aims at the state which grows out of the ground state, though where the hole pulls an empty level down, electrons can drift into it. Charges are Bader's, from critic2, and count the hole's own. They're only a rough guide to a shift, since a hole makes its atom's basin swell, and the border between two atoms of one element moves easily. So a species' gain of Bader electrons overstates what the hole draws from the slab, most of all where its atom is bonded to the surface. A bond here is a distance within about 0.4 Å of the sum of two covalent radii. For H that is 0.3 Å, so a line's fragment may be named without an H that bridges to the surface.", "scale": "The calculation gives only differences, so each functional is made to match one measured line of each element, which no shift depends on: Al 2p3/2 at 72.7 eV from the Fermi level in aluminium (as given by Preobrajenski et al., 2021), with HSE06 made to match r²SCAN on AlCl3 gas instead; O 1s at 539.9 eV in H2O gas (as given by Ozaki et al., 2016); C 1s at 290.84 eV in CH4 gas (as given by Wang and Chong, 2025). ", "known_errors": "Our lab check was on OH, water and small molecules on oxides, half of them on TiO₂. r²SCAN missed 14 measured shifts between two lines of one element in one sample by 0.30 eV on average, or 11% of their mean size (HSE06 by 0.31 eV and PBEsol by 0.29 eV), and by 1.1 at most, and had the right sign in 14 of the 14 of 0.2 eV or more. It missed 4 distances between lines of unlike elements by 0.34 eV on average, or 0.16% (HSE06 by 0.26 eV and PBEsol by 0.53 eV), and by 0.5 at most. That met our own marks. It had no case like this one, with such a species on this sort of substrate, so these values' errors may be larger. The scale of Al is set in a metallic crystal, and carries over to other materials less well. On such scales r²SCAN's binding energies of gases were off from measurements by -0.1 to +0.1 eV for Sn, -1.2 to -0.3 eV for Ti, -1.1 to -0.3 eV for Cr, +0.3 to +0.4 eV for Fe and +0.2 to +0.9 eV for Co (at most 0.3%), and no other element was tested. A distance between such a line and another element's has that error too, and shifts between like compounds should be surer. On the molecules by which we chose the PAW files, r²SCAN's shifts differed on average from those of all-electron PySCF, whose whole core relaxes, by 0.15 eV for Al (6%; 6 molecules; 0.09 eV in the final-state part alone), 0.03 eV for O (2%; 8 molecules; 0.05 eV in the final-state part alone) and 0.05 eV for C (1%; 10 molecules; 0.03 eV in the final-state part alone). In tests on a few insulators and semiconductors, a line moved by 0.03 eV on average and 0.16 at most with the holes twice as far apart, at the same coverage (21 holes, in PBEsol); by 0.03 eV on average and 0.10 at most with a thicker slab (9 holes, in PBEsol); by 0.01 eV on average and 0.08 at most with a finer k-mesh (15 holes, in PBEsol); by 0.03 eV on average and 0.13 at most with a cutoff of 600 eV and exact projectors (9 holes, in r²SCAN). Between our thin slabs of one compound, the distance of the substrate's own lines from each other varies by up to about 0.4 eV (0.7 in SrTiO₃). No shift of a surface species from a free molecule was checked against measurements, and such a one also has the error of the face's vacuum level. The lines are for this coverage, and include the field of the species in the other cells. In three PBEsol tests outside metals, a quarter of the coverage moved a line by 0.14 to 0.37 eV, or 14 to 27% of the species' change to the vacuum level. A line also depends on its structure: bonds 0.02 Å shorter moved one molecule's Hf 4f by 0.22 eV.", "substrate": {"about": "Its own lines are of a hole on one atom near the clean slab's middle, which is only 4 Å under its outermost atoms, moved by their initial-state shifts to the mean of that element's atoms there.", "binding_energy_eV": {"Al 2p3/2": {"r²SCAN": 77.52, "HSE06": 77.42, "PBEsol": 77.28}, "O 1s": {"r²SCAN": 534.24, "HSE06": 534.16, "PBEsol": 534.34}}, "standard_deviation_of_those_atoms'_levels_in_r²SCAN_eV": {"Al": 0.13, "O": 0.04}, "electronic_permittivity_in_the_slab's_middle_in_r²SCAN": 3.1, "change_of_the_vacuum_level_from_the_clean_face's_in_r²SCAN_eV": 0.58}, "lines": [{"line": "Al 2p3/2", "atom": "Al1", "which_is": "Al in C3H7AlO, bonded to O, and to 3 O of the surface", "atoms_like_it_with_itself": 1, "bond_lengths_ang": {"O": [1.72], "surface O": [1.72, 1.73, 1.87]}, "height_over_the_clean_face's_outermost_heavy_atom_ang": 0.7, "binding_energy_eV": {"r²SCAN": 77.34, "HSE06": 77.29, "PBEsol": 77.2}, "shifts": [{"from": "the substrate's own line", "eV": {"r²SCAN": -0.18, "HSE06": -0.13, "PBEsol": -0.08}, "initial-state_part_in_r²SCAN_eV": -0.61, "final-state_part_in_r²SCAN_eV": 0.43}, {"from": "free AlMe2(OiPr)'s Al bonded to O and 2 C", "eV": {"r²SCAN": -2.09, "HSE06": -2.14, "PBEsol": -2.17}, "initial-state_part_in_r²SCAN_eV": -1.32, "final-state_part_in_r²SCAN_eV": -0.77}], "in_r²SCAN": {"bader_charge_without_and_with_the_hole_e": [2.48, 2.97], "species'_gain_of_bader_electrons_with_the_hole": 0.36, "correction_for_the_hole's_images_already_included_eV": 2.34}}, {"line": "O 1s", "atom": "O2", "which_is": "O in C3H7AlO, bonded to C and Al", "atoms_like_it_with_itself": 1, "bond_lengths_ang": {"C": [1.41], "Al": [1.72]}, "height_over_the_clean_face's_outermost_heavy_atom_ang": 2.3, "binding_energy_eV": {"r²SCAN": 534.79, "HSE06": 534.74, "PBEsol": 534.9}, "shifts": [{"from": "the substrate's own line", "eV": {"r²SCAN": 0.55, "HSE06": 0.58, "PBEsol": 0.56}, "initial-state_part_in_r²SCAN_eV": -0.04, "final-state_part_in_r²SCAN_eV": 0.59}, {"from": "free AlMe2(OiPr)'s O bonded to C and Al", "eV": {"r²SCAN": -2.01, "HSE06": -2.01, "PBEsol": -2.02}, "initial-state_part_in_r²SCAN_eV": -1.36, "final-state_part_in_r²SCAN_eV": -0.65}], "in_r²SCAN": {"bader_charge_without_and_with_the_hole_e": [-1.4, -0.77], "species'_gain_of_bader_electrons_with_the_hole": 0.12, "correction_for_the_hole's_images_already_included_eV": 2.56}}, {"line": "C 1s", "atom": "C3", "which_is": "C in C3H7AlO, bonded to H, O and 2 C", "atoms_like_it_with_itself": 1, "bond_lengths_ang": {"H": [1.1], "O": [1.41], "C": [1.52, 1.53]}, "height_over_the_clean_face's_outermost_heavy_atom_ang": 3.4, "binding_energy_eV": {"r²SCAN": 290.23, "HSE06": 290.26, "PBEsol": 290.26}, "shifts": [{"from": "free AlMe2(OiPr)'s C bonded to H, O and 2 C", "eV": {"r²SCAN": -1.67, "HSE06": -1.68, "PBEsol": -1.68}, "initial-state_part_in_r²SCAN_eV": -1.02, "final-state_part_in_r²SCAN_eV": -0.65}], "in_r²SCAN": {"bader_charge_without_and_with_the_hole_e": [0.61, -0.51], "species'_gain_of_bader_electrons_with_the_hole": 0.08, "correction_for_the_hole's_images_already_included_eV": 2.69}}, {"line": "C 1s", "atom": "C4", "which_is": "C in C3H7AlO, bonded to 3 H and C", "atoms_like_it_with_itself": 2, "bond_lengths_ang": {"H": [1.09, 1.09, 1.1], "C": [1.52]}, "height_over_the_clean_face's_outermost_heavy_atom_ang": 3.5, "binding_energy_eV": {"r²SCAN": 288.63, "HSE06": 288.64, "PBEsol": 288.63}, "shifts": [{"from": "free AlMe2(OiPr)'s C bonded to 3 H and C", "eV": {"r²SCAN": -1.67, "HSE06": -1.66, "PBEsol": -1.69}, "initial-state_part_in_r²SCAN_eV": -0.94, "final-state_part_in_r²SCAN_eV": -0.73}], "in_r²SCAN": {"bader_charge_without_and_with_the_hole_e": [-0.01, -1.1], "species'_gain_of_bader_electrons_with_the_hole": 0.07, "range_of_the_like_atoms'_initial-state_shifts_from_this_one_eV": [0.0, 0.1], "correction_for_the_hole's_images_already_included_eV": 2.7}}, {"line": "O 1s", "atom": "O5", "which_is": "surface O bonded to H and 2 Al, and to Al of the species", "atoms_like_it_with_itself": 1, "bond_lengths_ang": {"H": [0.97], "Al": [1.9, 2.1], "species Al": [1.87]}, "height_over_the_clean_face's_outermost_heavy_atom_ang": 0.1, "binding_energy_eV": {"r²SCAN": 537.14, "HSE06": 537.06, "PBEsol": 537.08}, "shifts": [{"from": "the substrate's own line", "eV": {"r²SCAN": 2.89, "HSE06": 2.91, "PBEsol": 2.74}, "initial-state_part_in_r²SCAN_eV": 2.06, "final-state_part_in_r²SCAN_eV": 0.83}], "in_r²SCAN": {"bader_charge_without_and_with_the_hole_e": [-1.53, -0.94], "correction_for_the_hole's_images_already_included_eV": 2.24}}, {"line": "O 1s", "atom": "O6", "which_is": "surface O bonded to 2 Al, and to Al of the species", "atoms_like_it_with_itself": 2, "bond_lengths_ang": {"Al": [1.78, 1.87], "species Al": [1.72]}, "height_over_the_clean_face's_outermost_heavy_atom_ang": -0.1, "binding_energy_eV": {"r²SCAN": 534.0, "HSE06": 533.92, "PBEsol": 534.1}, "shifts": [{"from": "the substrate's own line", "eV": {"r²SCAN": -0.24, "HSE06": -0.23, "PBEsol": -0.24}, "initial-state_part_in_r²SCAN_eV": -0.71, "final-state_part_in_r²SCAN_eV": 0.47}], "in_r²SCAN": {"bader_charge_without_and_with_the_hole_e": [-1.65, -0.92], "range_of_the_like_atoms'_initial-state_shifts_from_this_one_eV": [0.0, 0.05], "correction_for_the_hole's_images_already_included_eV": 2.23}}], "agreement_of_the_functionals": {"shifts_whose_sign_they_agree_on": 7, "shifts_whose_sign_they_disagree_on": 0, "other_shifts_within_0.1_eV_of_zero_in_one_or_more": 1, "their_mean_span": "0.05 eV, or 4% of the shifts' mean size"}, "clean_face's_top_atoms'_binding_energies_in_r²SCAN_eV": ["O bonded to H and 2 Al, 0.0 Å deep: 535.89", "Al bonded to 6 O, 0.9 Å deep: 77.47", "Al bonded to 6 O, 1.2 Å deep: 77.80", "O bonded to 4 Al, 2.2 Å deep: 534.48"], "structure": {"about": "In Å, with z along the outward normal. The atoms with lines are numbered, and the rest of the species and the slab's nearest atoms follow.", "cell_ang": [[12.576, 0.0, 0.0], [-6.288, 10.891, 0.0], [0.0, 0.0, 22.0]], "atoms": ["Al1 0.00 0.00 0.00", "O2 0.27 -0.21 1.69", "C3 -0.55 0.15 2.77", "C4 -0.70 1.67 2.85", "O5 1.66 -0.61 -0.59", "O6 -0.10 1.57 -0.70", "C -1.91 -0.52 2.68", "H -2.51 -0.34 3.57", "H -1.79 -1.60 2.55", "H -2.45 -0.13 1.81", "H -0.05 -0.20 3.69", "H 0.29 2.14 2.91", "H -1.20 2.04 1.95", "H -1.28 1.97 3.72", "H 2.15 -0.96 0.17", "O -1.15 -1.08 -0.71", "Al -1.61 2.02 -1.55", "Al 1.02 2.52 -1.85", "Al 2.83 0.50 -1.60", "Al 1.93 -2.19 -1.95", "H -3.53 -1.19 0.19", "H 0.98 3.67 0.18", "H 0.97 -2.94 0.19", "O -0.54 2.97 -2.83", "O 2.44 2.00 -0.68", "O 0.77 4.01 -0.69", "O 3.28 -2.65 -0.68", "O 0.77 -3.08 -0.73", "O 3.09 -0.99 -2.80", "O -2.72 0.91 -0.64", "O -1.39 0.57 -2.84", "O 1.45 0.91 -2.81", "O 4.31 -0.03 -0.72", "H 4.05 -2.06 -0.66", "O -2.08 3.55 -0.68", "O 0.37 -1.70 -2.83", "H -1.32 4.15 -0.63", "H -3.51 1.45 -0.53"]}, "run_times": ["the ground state of a slab in VASP, in PBEsol and then r²SCAN and then HSE06, with its answer to a field (164 atoms): 1,424 s on 16 vCPUs (Intel Xeon).", "a core hole of a slab in VASP, in PBEsol and then r²SCAN and then HSE06, 6 runs (164 atoms): 782 to 1,118 s each on 16 vCPUs (AMD EPYC, Intel Xeon)."]}